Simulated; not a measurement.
{"formula": "Mn3AuN", "space_group": "Pm-3m", "property": "Raman spectrum", "method": {"name": "harmonic modes at Γ, from force constants by displacements in r²SCAN", "program": "The DFT code, with our own scripts for the modes and their symmetries", "known_error": "In our tests on 8 metals, half of 23 measured Raman lines were met within 2.1%, but three were 13 to 15% off."}, "notes": ["Scattering by magnons is left out.", "The k-points can move a metal's low modes far: in our tests a denser mesh raised one by half in one metal, and made a large imaginary one real in another.", "The values leave out spin–orbit coupling.", "The remaining notes are on the crystal's structure and ground state.", "r²SCAN can give a metal moments that are too large, or that the real one lacks, and can choose the wrong order.", "r²SCAN's large moments on Mn made several metals' volumes over 5% too large in our tests."], "caution": "The crystal's structure or ground state is in some doubt; see the notes after the results.", "values": {"lines_allowed_by_symmetry": 0, "strongest_line_cm-1": null, "strongest_line_percent_of_area": null, "strongest_line_efficiency_1e-9_per_cm_per_sr": 0, "total_efficiency_1e-9_per_cm_per_sr": 0, "lines": [], "optical_modes_by_where_symmetry_allows_them": {"infrared": "3T1u", "neither Raman nor infrared": "T2u"}}, "structure": {"cell": {"a": 4.017}, "sites": [["Mn", "3c", 0, 0.5, 0.5], ["Au", "1a", 0, 0, 0], ["N", "1b", 0.5, 0.5, 0.5]], "relaxed_in": "r²SCAN", "starting_structure": "a calculated one from the Materials Cloud three-dimensional crystals database, as copied in the data set Massive Atomic Diversity"}, "ground_state": {"method": "r²SCAN", "program": "dft", "energy_above_hull_meV_per_atom": 0, "magnetic_order": "ferromagnetic", "kind_of_order_is_decided_in_this_method": false}, "notes_on_the_results": {"notes": ["There is no first-order Raman line. Weaker scattering by pairs of phonons isn't calculated.", "A separate calculation of its harmonic spectrum, by frozen waves, found no imaginary mode at its own wavevectors.", "The remaining notes are on the crystal's structure and ground state.", "The magnetic order is undecided, since the lowest states are too close to rank with confidence."]}, "run_times": {"this_property": ["r²SCAN finite-difference Γ-point phonons with their ground state (5 atoms, 1,372 k-points, spin-polarised): 55 s on 16 vCPUs (AMD EPYC)."]}}